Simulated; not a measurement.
{"formula": "Sr3In8Al3", "space_group": "Immm", "property": "plasma frequency and Fermi velocity", "method": {"name": "r²SCAN", "program": "The DFT code and BoltzTraP2 26.3.1", "known_error": "In our tests on 28 metals, its plasma frequencies missed the measured ones by 13% in the median and were mostly too high, most of all in the magnets Fe and FeSn, at 1.7 and 2.6 times the measured."}, "notes": ["BoltzTraP2 interpolated the bands from 1642 irreducible k-points. The sums over the Fermi surface are at 300 K, without spin–orbit coupling. The plasma frequency is Drude's, unscreened. All electrons are taken to have one mean free path λ, which isn't calculated. Correlations that make electrons heavier are left out."], "structure": {"cell": {"a": 4.881, "b": 10.947, "c": 13.775}, "sites": [["Sr", "2a", 0, 0, 0], ["Sr", "4i", 0, 0, 0.3072], ["In", "8l", 0, 0.2867, 0.1362], ["In", "8l", 0, 0.3664, 0.3472], ["Al", "2d", 0.5, 0, 0.5], ["Al", "4h", 0, 0.1865, 0.5]], "relaxed_in": "r²SCAN", "starting_structure": "a calculated one from the Alexandria database"}, "values": {"plasma_frequency_eV": 4.45, "rms_fermi_velocity_1e5_m_per_s": 7.5, "resistivity_times_mean_free_path_1e-16_ohm_m2": 20.0, "lowest_plasma_frequency_eV": 3.65, "highest_plasma_frequency_eV": 5.13, "resistivity_times_mean_free_path_along_best_axis_1e-16_ohm_m2": 15.1, "resistivity_times_mean_free_path_along_worst_axis_1e-16_ohm_m2": 28.0}, "ground_state": {"method": "r²SCAN", "program": "dft", "energy_above_hull_meV_per_atom": 82, "magnetic_order": "none"}, "notes_on_the_results": {"notes": ["The plasma frequency is 5.13 eV along a, 4.46 along c and 3.65 along b, with a root mean square of 4.45. On their own k-mesh, these sums have 0.35 states per eV and atom at the Fermi level.", "The resistivity times λ is 15.1 × 10⁻¹⁶ Ω m² along a, 20.8 along c and 28.0 along b, with a harmonic mean of 20.0."]}, "run_times": {"this_property": ["r²SCAN single point with band energies, 9 runs (14 atoms, 135 k-points): from 11 s (bands at 54 k-points) to 86 s (bands at 1,642 k-points) on 16 vCPUs (AMD EPYC), summing to 5.4 min.", "BoltzTraP2, band interpolation and Boltzmann transport, 5 runs (14 atoms, 7 bands): from 4 s (54 irreducible k-points) to 14 s (1,642 irreducible k-points) on 4 vCPUs (AMD EPYC), summing to 38 s.", "Together these used 89 vCPU-minutes."]}}